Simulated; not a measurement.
{"formula": "LiCrV(P2O7)2", "space_group": "P1", "property": "band gap", "method": {"name": "HSE06, without phonons or spin–orbit coupling", "program": "dft", "known_error": "In our tests on 44 magnetic insulators of 3d metals, HSE06 missed the measured gap, mostly an edge of absorption, by 0.7 eV on average, and was usually too wide."}, "notes": ["The least direct gap is taken within one spin.", "HSE06 can hold up moments and open a false gap in a compound that is really a metal, as many with one d electron or a mixed valence are.", "Coordinates of k are in the reciprocal axes of the conventional cell.", "The remaining notes are on the crystal's structure and ground state.", "r²SCAN+U can choose the wrong magnetic order, or give one to a crystal that really has none."], "values": {"band_gap_eV": 2.48, "gap_type": "indirect", "valence_top_at": "zone-boundary point k = (−0.5, 0.5, 0.5)", "conduction_bottom_at": "zone-boundary point k = (0, 0.5, 0)", "least_direct_gap_eV": 2.66, "least_direct_gap_at": "zone-boundary point k = (−0.5, 0.5, 0.5)", "sizes_of_the_largest_moments_within_atomic_spheres_μB": {"Cr": 2.44, "V": 0.8}}, "structure": {"cell": {"a": 4.796, "b": 6.908, "c": 7.968, "alpha": 90.25, "beta": 90.79, "gamma": 107.3}, "sites": [["Li", "1a", -0.0028, 0.0032, -0.0034], ["Cr", "1a", 0.053, 0.0565, 0.3641], ["V", "1a", 0.6218, 0.6003, 0.8552], ["P", "1a", 0.0706, 0.4243, 0.0839], ["P", "1a", 0.233, 0.8495, 0.6778], ["P", "1a", 0.4408, 0.8143, 0.1847], ["P", "1a", 0.628, 0.2367, 0.5843], ["O", "1a", 0.001, 0.8141, 0.8134], ["O", "1a", 0.114, 0.8408, 0.5028], ["O", "1a", 0.2263, 0.9377, 0.1745], ["O", "1a", 0.2562, 0.5824, 0.2175], ["O", "1a", 0.2616, 0.4111, 0.9342], ["O", "1a", 0.4182, 0.7038, 0.6987], ["O", "1a", 0.4389, 0.2371, 0.4319], ["O", "1a", 0.4425, 0.071, 0.7182], ["O", "1a", 0.5833, 0.8145, 0.0127], ["O", "1a", 0.6613, 0.8701, 0.3241], ["O", "1a", 0.7046, 0.4323, 0.6882], ["O", "1a", 0.8162, 0.4997, 0.0265], ["O", "1a", 0.9033, 0.1824, 0.5485], ["O", "1a", 0.9672, 0.2226, 0.1701]], "relaxed_in": "r²SCAN+U (U = 1 eV on Cr and 1 eV on V)", "starting_structure": "a calculated one from the Materials Project"}, "ground_state": {"method": "r²SCAN+U", "program": "dft", "energy_above_hull_meV_per_atom": 7, "band_gap_eV": 1.06, "magnetic_order": "ferromagnetic"}, "notes_on_the_results": {"notes": ["Both edges belong to the majority spin."]}, "run_times": {"this_property": ["HSE06 single point with band energies (21 atoms, 32 k-points, bands at 9 k-points, spin-polarised): 74 s on 16 vCPUs (AMD EPYC)."]}}